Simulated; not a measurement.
{"formula": "Zn3Ti2O7", "space_group": "Cmc2_1", "property": "shifts of the vibrations at Γ with pressure", "method": {"name": "harmonic modes at Γ, from force constants by perturbation theory in r²SCAN, in cells with 2% less and more volume, with the shape and atoms relaxed", "program": "The DFT code, with our own scripts for the modes and their slopes", "known_error": "In our tests on 14 insulators without moments, half of 62 measured slopes, all under 10 cm⁻¹ per GPa, were met within 0.4, and nine in ten within 1.1."}, "notes": ["A Grüneisen parameter is −d ln ν/d ln V, and a slope is that times the frequency over the bulk modulus, both at zero pressure and 0 K.", "In our tests, two codes' Grüneisen parameters differed by up to 0.15 for lines above 170 cm⁻¹, and mostly by up to 0.4 for those from 90 to 150, and none under 90 was compared. For a line near 90 cm⁻¹ that pressure softens fast, they were −5.9 and −4.4.", "Polar modes are taken at their transverse frequencies.", "The remaining notes are on the crystal's structure and ground state.", "The gap in r²SCAN is typically 20 to 30% too narrow, by our tests."], "structure": {"cell": {"a": 18.09, "b": 5.168, "c": 5.225}, "sites": [["Zn", "4a", 0, 0.2442, 0], ["Zn", "8b", 0.1991, 0.2717, 0.0772], ["Ti", "8b", 0.1037, 0.2527, 0.5421], ["O", "4a", 0, 0.1319, 0.5875], ["O", "8b", 0.0779, 0.4283, 0.2042], ["O", "8b", 0.1299, 0.0777, 0.8441], ["O", "8b", 0.2046, 0.3588, 0.4567]], "relaxed_in": "r²SCAN", "starting_structure": "a calculated one from the Alexandria database"}, "values": {"highest_mode_slope_cm-1_per_GPa": 3.2, "highest_mode_gruneisen_parameter": 0.71, "least_gruneisen_parameter_of_modes_from_50_cm-1": null, "modes": [{"frequency_cm-1": 64, "symmetry": "B1", "allowed_in": "Raman and infrared", "gruneisen_parameter": -2.1, "slope_cm-1_per_GPa": -0.8, "kinetic_energy_and_motion": "O 60%, Zn 24%, Ti 17%"}, {"frequency_cm-1": 68, "symmetry": "A1", "allowed_in": "Raman and infrared", "gruneisen_parameter": null, "slope_cm-1_per_GPa": null, "kinetic_energy_and_motion": "Zn 62%, O 26%"}, {"frequency_cm-1": 97, "symmetry": "A2", "allowed_in": "Raman", "gruneisen_parameter": null, "slope_cm-1_per_GPa": null, "kinetic_energy_and_motion": "Ti 52%, Zn 38%"}, {"frequency_cm-1": 101, "symmetry": "B2", "allowed_in": "Raman and infrared", "gruneisen_parameter": 9.4, "slope_cm-1_per_GPa": 5.6, "kinetic_energy_and_motion": "Zn 85%"}, {"frequency_cm-1": 107, "symmetry": "A1", "allowed_in": "Raman and infrared", "gruneisen_parameter": 5.2, "slope_cm-1_per_GPa": 3.3, "kinetic_energy_and_motion": "Zn 92%"}, {"frequency_cm-1": 114, "symmetry": "A2", "allowed_in": "Raman", "gruneisen_parameter": 1.1, "slope_cm-1_per_GPa": 0.8, "kinetic_energy_and_motion": "Zn 81%"}, {"frequency_cm-1": 117, "symmetry": "B1", "allowed_in": "Raman and infrared", "gruneisen_parameter": null, "slope_cm-1_per_GPa": null, "kinetic_energy_and_motion": "Zn 53%, Ti 38%"}, {"frequency_cm-1": 118, "symmetry": "B2", "allowed_in": "Raman and infrared", "gruneisen_parameter": null, "slope_cm-1_per_GPa": null, "kinetic_energy_and_motion": "Ti 44%, Zn 43%"}, {"frequency_cm-1": 131, "symmetry": "B2", "allowed_in": "Raman and infrared", "gruneisen_parameter": 0.1, "slope_cm-1_per_GPa": 0.1, "kinetic_energy_and_motion": "Zn 84%"}, {"frequency_cm-1": 131, "symmetry": "A2", "allowed_in": "Raman", "gruneisen_parameter": 1.0, "slope_cm-1_per_GPa": 0.8, "kinetic_energy_and_motion": "Zn 73%"}, {"frequency_cm-1": 138, "symmetry": "A1", "allowed_in": "Raman and infrared", "gruneisen_parameter": 1.5, "slope_cm-1_per_GPa": 1.2, "kinetic_energy_and_motion": "Zn 74%, O 22%"}, {"frequency_cm-1": 145, "symmetry": "A2", "allowed_in": "Raman", "gruneisen_parameter": null, "slope_cm-1_per_GPa": null, "kinetic_energy_and_motion": "Zn 48%, Ti 43%"}, {"frequency_cm-1": 150, "symmetry": "A2", "allowed_in": "Raman", "gruneisen_parameter": 0.1, "slope_cm-1_per_GPa": 0.1, "kinetic_energy_and_motion": "Zn 69%, Ti 18%"}, {"frequency_cm-1": 153, "symmetry": "A1", "allowed_in": "Raman and infrared", "gruneisen_parameter": null, "slope_cm-1_per_GPa": null, "kinetic_energy_and_motion": "Ti 48%, Zn 41%"}, {"frequency_cm-1": 161, "symmetry": "B1", "allowed_in": "Raman and infrared", "gruneisen_parameter": null, "slope_cm-1_per_GPa": null, "kinetic_energy_and_motion": "Zn 65%, Ti 27%"}, {"frequency_cm-1": 175, "symmetry": "B2", "allowed_in": "Raman and infrared", "gruneisen_parameter": null, "slope_cm-1_per_GPa": null, "kinetic_energy_and_motion": "Zn 69%, Ti 25%"}, {"frequency_cm-1": 177, "symmetry": "B1", "allowed_in": "Raman and infrared", "gruneisen_parameter": 0.9, "slope_cm-1_per_GPa": 0.9, "kinetic_energy_and_motion": "Zn 67%, O 21%"}, {"frequency_cm-1": 184, "symmetry": "A1", "allowed_in": "Raman and infrared", "gruneisen_parameter": 1.59, "slope_cm-1_per_GPa": 1.7, "kinetic_energy_and_motion": "Zn 63%, O 34%"}, {"frequency_cm-1": 185, "symmetry": "B2", "allowed_in": "Raman and infrared", "gruneisen_parameter": null, "slope_cm-1_per_GPa": null, "kinetic_energy_and_motion": "Zn 53%, O 44%"}, {"frequency_cm-1": 187, "symmetry": "A2", "allowed_in": "Raman", "gruneisen_parameter": -0.97, "slope_cm-1_per_GPa": -1.1, "kinetic_energy_and_motion": "O 67%, Zn 22%"}, {"frequency_cm-1": 194, "symmetry": "B1", "allowed_in": "Raman and infrared", "gruneisen_parameter": -0.27, "slope_cm-1_per_GPa": -0.3, "kinetic_energy_and_motion": "Zn 70%, Ti 26%"}, {"frequency_cm-1": 206, "symmetry": "A1", "allowed_in": "Raman and infrared", "gruneisen_parameter": null, "slope_cm-1_per_GPa": null, "kinetic_energy_and_motion": "O 48%, Zn 29%, Ti 23%"}, {"frequency_cm-1": 209, "symmetry": "B2", "allowed_in": "Raman and infrared", "gruneisen_parameter": -0.32, "slope_cm-1_per_GPa": -0.4, "kinetic_energy_and_motion": "Zn 58%, O 30%"}, {"frequency_cm-1": 217, "symmetry": "A1", "allowed_in": "Raman and infrared", "gruneisen_parameter": 1.32, "slope_cm-1_per_GPa": 1.7, "kinetic_energy_and_motion": "O 59%, Zn 25%, Ti 17%"}, {"frequency_cm-1": 251, "symmetry": "B2", "allowed_in": "Raman and infrared", "gruneisen_parameter": 2.59, "slope_cm-1_per_GPa": 3.9, "kinetic_energy_and_motion": "O 83%"}, {"frequency_cm-1": 256, "symmetry": "A2", "allowed_in": "Raman", "gruneisen_parameter": 0.14, "slope_cm-1_per_GPa": 0.2, "kinetic_energy_and_motion": "Ti 51%, Zn 25%, O 23%"}, {"frequency_cm-1": 268, "symmetry": "B1", "allowed_in": "Raman and infrared", "gruneisen_parameter": null, "slope_cm-1_per_GPa": null, "kinetic_energy_and_motion": "O 64%, Zn 19%, Ti 18%"}, {"frequency_cm-1": 288, "symmetry": "B1", "allowed_in": "Raman and infrared", "gruneisen_parameter": 0.72, "slope_cm-1_per_GPa": 1.2, "kinetic_energy_and_motion": "O 68%, Ti 21%"}, {"frequency_cm-1": 290, "symmetry": "A1", "allowed_in": "Raman and infrared", "gruneisen_parameter": 0.65, "slope_cm-1_per_GPa": 1.1, "kinetic_energy_and_motion": "O 83%, Zn 17%"}, {"frequency_cm-1": 292, "symmetry": "A2", "allowed_in": "Raman", "gruneisen_parameter": null, "slope_cm-1_per_GPa": null, "kinetic_energy_and_motion": "O 79%, Zn 19%"}, {"frequency_cm-1": 309, "symmetry": "A1", "allowed_in": "Raman and infrared", "gruneisen_parameter": null, "slope_cm-1_per_GPa": null, "kinetic_energy_and_motion": "O 50%, Ti 44%"}, {"frequency_cm-1": 322, "symmetry": "B1", "allowed_in": "Raman and infrared", "gruneisen_parameter": 0.89, "slope_cm-1_per_GPa": 1.7, "kinetic_energy_and_motion": "O 42%, Ti 38%, Zn 20%"}, {"frequency_cm-1": 327, "symmetry": "A1", "allowed_in": "Raman and infrared", "gruneisen_parameter": 1.16, "slope_cm-1_per_GPa": 2.2, "kinetic_energy_and_motion": "O 83%; stretches Zn–O"}, {"frequency_cm-1": 328, "symmetry": "B2", "allowed_in": "Raman and infrared", "gruneisen_parameter": 0.21, "slope_cm-1_per_GPa": 0.4, "kinetic_energy_and_motion": "O 60%, Ti 31%"}, {"frequency_cm-1": 329, "symmetry": "A2", "allowed_in": "Raman", "gruneisen_parameter": null, "slope_cm-1_per_GPa": null, "kinetic_energy_and_motion": "O 79%; stretches Zn–O and Ti–O"}, {"frequency_cm-1": 335, "symmetry": "B2", "allowed_in": "Raman and infrared", "gruneisen_parameter": 1.53, "slope_cm-1_per_GPa": 3.0, "kinetic_energy_and_motion": "Ti 56%, O 42%; stretches Ti–O"}, {"frequency_cm-1": 337, "symmetry": "B1", "allowed_in": "Raman and infrared", "gruneisen_parameter": 1.35, "slope_cm-1_per_GPa": 2.7, "kinetic_energy_and_motion": "O 85%; stretches Zn–O"}, {"frequency_cm-1": 359, "symmetry": "A2", "allowed_in": "Raman", "gruneisen_parameter": 2.31, "slope_cm-1_per_GPa": 4.9, "kinetic_energy_and_motion": "Ti 50%, O 44%"}, {"frequency_cm-1": 362, "symmetry": "A1", "allowed_in": "Raman and infrared", "gruneisen_parameter": 1.99, "slope_cm-1_per_GPa": 4.2, "kinetic_energy_and_motion": "Ti 42%, O 40%, Zn 19%"}, {"frequency_cm-1": 369, "symmetry": "B2", "allowed_in": "Raman and infrared", "gruneisen_parameter": 1.47, "slope_cm-1_per_GPa": 3.2, "kinetic_energy_and_motion": "O 71%, Ti 17%; stretches Zn–O"}, {"frequency_cm-1": 379, "symmetry": "B1", "allowed_in": "Raman and infrared", "gruneisen_parameter": 3.65, "slope_cm-1_per_GPa": 8.2, "kinetic_energy_and_motion": "Ti 49%, O 48%; stretches Ti–O"}, {"frequency_cm-1": 381, "symmetry": "B2", "allowed_in": "Raman and infrared", "gruneisen_parameter": null, "slope_cm-1_per_GPa": null, "kinetic_energy_and_motion": "O 67%, Ti 24%"}, {"frequency_cm-1": 397, "symmetry": "A1", "allowed_in": "Raman and infrared", "gruneisen_parameter": 2.35, "slope_cm-1_per_GPa": 5.5, "kinetic_energy_and_motion": "O 85%; stretches Ti–O and Zn–O"}, {"frequency_cm-1": 413, "symmetry": "A2", "allowed_in": "Raman", "gruneisen_parameter": 1.11, "slope_cm-1_per_GPa": 2.7, "kinetic_energy_and_motion": "O 78%, Ti 22%; stretches Ti–O"}, {"frequency_cm-1": 424, "symmetry": "B1", "allowed_in": "Raman and infrared", "gruneisen_parameter": 1.2, "slope_cm-1_per_GPa": 3.0, "kinetic_energy_and_motion": "O 96%; stretches Zn–O"}, {"frequency_cm-1": 440, "symmetry": "B2", "allowed_in": "Raman and infrared", "gruneisen_parameter": 1.87, "slope_cm-1_per_GPa": 4.9, "kinetic_energy_and_motion": "O 89%; stretches Zn–O"}, {"frequency_cm-1": 440, "symmetry": "A1", "allowed_in": "Raman and infrared", "gruneisen_parameter": 1.74, "slope_cm-1_per_GPa": 4.5, "kinetic_energy_and_motion": "O 96%; stretches Zn–O"}, {"frequency_cm-1": 452, "symmetry": "B1", "allowed_in": "Raman and infrared", "gruneisen_parameter": null, "slope_cm-1_per_GPa": null, "kinetic_energy_and_motion": "O 97%; stretches Ti–O and Zn–O"}, {"frequency_cm-1": 458, "symmetry": "A1", "allowed_in": "Raman and infrared", "gruneisen_parameter": null, "slope_cm-1_per_GPa": null, "kinetic_energy_and_motion": "O 82%, Ti 16%; stretches Ti–O"}, {"frequency_cm-1": 474, "symmetry": "A2", "allowed_in": "Raman", "gruneisen_parameter": 1.08, "slope_cm-1_per_GPa": 3.0, "kinetic_energy_and_motion": "O 93%; stretches Ti–O"}, {"frequency_cm-1": 476, "symmetry": "B2", "allowed_in": "Raman and infrared", "gruneisen_parameter": 0.64, "slope_cm-1_per_GPa": 1.8, "kinetic_energy_and_motion": "O 78%, Ti 18%; stretches Zn–O"}, {"frequency_cm-1": 485, "symmetry": "A2", "allowed_in": "Raman", "gruneisen_parameter": 1.57, "slope_cm-1_per_GPa": 4.5, "kinetic_energy_and_motion": "O 96%; stretches Zn–O"}, {"frequency_cm-1": 487, "symmetry": "B1", "allowed_in": "Raman and infrared", "gruneisen_parameter": 0.93, "slope_cm-1_per_GPa": 2.7, "kinetic_energy_and_motion": "O 92%; stretches Ti–O and Zn–O"}, {"frequency_cm-1": 504, "symmetry": "B2", "allowed_in": "Raman and infrared", "gruneisen_parameter": 0.65, "slope_cm-1_per_GPa": 1.9, "kinetic_energy_and_motion": "O 86%; stretches Zn–O and Ti–O"}, {"frequency_cm-1": 504, "symmetry": "A2", "allowed_in": "Raman", "gruneisen_parameter": 0.57, "slope_cm-1_per_GPa": 1.7, "kinetic_energy_and_motion": "O 91%; stretches Ti–O"}, {"frequency_cm-1": 506, "symmetry": "A1", "allowed_in": "Raman and infrared", "gruneisen_parameter": 0.85, "slope_cm-1_per_GPa": 2.6, "kinetic_energy_and_motion": "O 98%; stretches Zn–O"}, {"frequency_cm-1": 510, "symmetry": "B2", "allowed_in": "Raman and infrared", "gruneisen_parameter": 1.53, "slope_cm-1_per_GPa": 4.6, "kinetic_energy_and_motion": "O 98%; stretches Zn–O and Ti–O"}, {"frequency_cm-1": 525, "symmetry": "B1", "allowed_in": "Raman and infrared", "gruneisen_parameter": 0.99, "slope_cm-1_per_GPa": 3.1, "kinetic_energy_and_motion": "O 97%; stretches Zn–O"}, {"frequency_cm-1": 532, "symmetry": "A2", "allowed_in": "Raman", "gruneisen_parameter": 1.25, "slope_cm-1_per_GPa": 4.0, "kinetic_energy_and_motion": "O 99%; stretches Ti–O"}, {"frequency_cm-1": 547, "symmetry": "A1", "allowed_in": "Raman and infrared", "gruneisen_parameter": null, "slope_cm-1_per_GPa": null, "kinetic_energy_and_motion": "O 87%; stretches Ti–O"}, {"frequency_cm-1": 551, "symmetry": "B2", "allowed_in": "Raman and infrared", "gruneisen_parameter": null, "slope_cm-1_per_GPa": null, "kinetic_energy_and_motion": "O 98%; stretches Zn–O"}, {"frequency_cm-1": 552, "symmetry": "A2", "allowed_in": "Raman", "gruneisen_parameter": 1.22, "slope_cm-1_per_GPa": 4.0, "kinetic_energy_and_motion": "O 96%; stretches Zn–O"}, {"frequency_cm-1": 576, "symmetry": "A1", "allowed_in": "Raman and infrared", "gruneisen_parameter": null, "slope_cm-1_per_GPa": null, "kinetic_energy_and_motion": "O 84%; stretches Ti–O and Zn–O"}, {"frequency_cm-1": 582, "symmetry": "B1", "allowed_in": "Raman and infrared", "gruneisen_parameter": -0.23, "slope_cm-1_per_GPa": -0.8, "kinetic_energy_and_motion": "O 84%, Ti 16%; stretches Ti–O"}, {"frequency_cm-1": 582, "symmetry": "B2", "allowed_in": "Raman and infrared", "gruneisen_parameter": 1.19, "slope_cm-1_per_GPa": 4.1, "kinetic_energy_and_motion": "O 95%; stretches Ti–O and Zn–O"}, {"frequency_cm-1": 674, "symmetry": "A1", "allowed_in": "Raman and infrared", "gruneisen_parameter": 0.9, "slope_cm-1_per_GPa": 3.6, "kinetic_energy_and_motion": "O 78%, Ti 22%; stretches Ti–O"}, {"frequency_cm-1": 679, "symmetry": "B1", "allowed_in": "Raman and infrared", "gruneisen_parameter": 0.83, "slope_cm-1_per_GPa": 3.4, "kinetic_energy_and_motion": "O 96%; stretches Ti–O"}, {"frequency_cm-1": 746, "symmetry": "B2", "allowed_in": "Raman and infrared", "gruneisen_parameter": 0.67, "slope_cm-1_per_GPa": 3.0, "kinetic_energy_and_motion": "O 98%; stretches Ti–O"}, {"frequency_cm-1": 757, "symmetry": "A2", "allowed_in": "Raman", "gruneisen_parameter": 0.71, "slope_cm-1_per_GPa": 3.2, "kinetic_energy_and_motion": "O 99%; stretches Ti–O"}], "bulk_modulus_GPa": 169, "percent_change_of_axes_for_1_percent_of_volume": {"a": 0.23, "b": 0.41, "c": 0.36}}, "ground_state": {"method": "r²SCAN", "program": "dft", "energy_above_hull_meV_per_atom": 68, "magnetic_order": "none"}, "notes_on_the_results": {"notes": ["The lines at 68, 97, 117, 118, 145, 153, 161, 175, 185, 206, 268, 292, 309, 329, 381, 452, 458, 547, 551 and 576 cm⁻¹ move too unevenly on the two sides to have a single slope. Squeezing and stretching give Grüneisen parameters of −2.48 and −5.54 at 68 cm⁻¹; 0.97 and −1.63 at 97 cm⁻¹; −3.36 and −5.87 at 117 cm⁻¹; 0.78 and −3.31 at 118 cm⁻¹; −0.22 and −1.75 at 145 cm⁻¹; 3.29 and 1.52 at 153 cm⁻¹; 0.07 and −1.72 at 161 cm⁻¹; −0.57 and −2.00 at 175 cm⁻¹; 0.59 and −0.27 at 185 cm⁻¹; −1.15 and −3.44 at 206 cm⁻¹; 0.26 and −0.39 at 268 cm⁻¹; 0.74 and 0.22 at 292 cm⁻¹; 0.68 and 0.02 at 309 cm⁻¹; 1.24 and 0.35 at 329 cm⁻¹; 1.15 and 0.59 at 381 cm⁻¹; −0.01 and −0.67 at 452 cm⁻¹; 0.37 and −0.09 at 458 cm⁻¹; 0.17 and −0.23 at 547 cm⁻¹; 0.73 and 0.31 at 551 cm⁻¹; 0.12 and −0.21 at 576 cm⁻¹. Any other figure for such a line is the mean of the two sides', and counts as no value.", "A separate calculation of its harmonic spectrum, by frozen waves, found no imaginary mode at its own wavevectors."]}, "run_times": {"this_property": ["r²SCAN relaxation in a fixed cell, 8 runs (24 atoms, 200 k-points): from 20 s (2 steps) to 50 s (7 steps) on 16 vCPUs (AMD EPYC), summing to 5.4 min.", "r²SCAN DFPT Γ-point phonons with their ground state, 3 runs (24 atoms, 36 k-points): 57 to 77 s each on 16 vCPUs (Intel Xeon), summing to 3.3 min.", "Together these used 2.3 vCPU-hours."]}}